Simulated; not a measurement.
{"material": "Cu(001) on Nb₂O₅(111) (B-type pentoxide structure)", "family": "metal films on oxides and halides", "design": {"metal": "Cu(001)", "substrate": "Nb2O5(111)"}, "interface": "Cu(001) on Nb₂O₅(111) (B-type pentoxide structure)", "metal_structure": "fcc", "model": "A clean film on a clean face, at 0 K. It is strained to a common cell with at least six of its atoms to a layer, and never to a smaller one or a multiple of that, even where the two lattices match, so it usually meets the face at many different sites. The work of adhesion is the work to part them, or twice the metal's surface energy if that is less. The contact angle follows from it by the Young–Dupré equation.", "method": "r²SCAN+rVV10 with PAW at 450 eV, in the DFT code. The learned potential PET-MAD searched for the face's reconstruction and the film's placing, and DFT relaxed the lowest that it found, with the ceramic's lower half held and the film's outer layers rigid. There is no dipole correction. Each material's crystal and surface energy, and an insulator's band edges, were calculated once beforehand, and aren't among this design's timed runs.", "check_against_measurements": {"summary": "The work of adhesion was compared with published wetting, mostly read at second hand (Harding 1970, Ogino 1973, Li 1992, Gladkikh 2015, and others). Nearly all is of liquid drops, whose works were divided by 0.78, the median ratio of the liquids' measured tensions to the calculated surface energies. On 46 pairs, changes were 0.73 J/m² off, against 0.84 for predicting none, but changes of substrate alone were no better than predicting none, and Fe, Co and Ni on silica came out about 1 J/m² too low. So the least change is supported only for a change of metal. A single contact angle, fitted to all pairs, does better, at 0.60. Pairs that reacted in the laboratory were left out, though some are allowed here, such as Ti on MgO. The angle was not scored, and the height and the barrier are unchecked. Three pairs that were found later, on Y₂O₃ and BaTiO₃, were missed by 0.4 to 0.6 J/m², and leave those figures nearly as they are. Only 16 of the listed crystals were compared, so the rest are unchecked, as are films of Sb, Bi and compounds.", "properties": {"work of adhesion": {"bar": "missed, with an error in a change of 0.73 J/m² where at most 0.45 was allowed, and 73% of signs right where 80% were needed", "least_change_taken_as_resolved": "0.8 J/m²"}}, "failed": {"a work of adhesion's change between two substrates": "an error in a change of 0.68 J/m², against a bar of 0.45 and 0.60 for predicting no change"}}, "warnings": ["A barrier below about 1 eV may be no barrier at all, since r²SCAN's Fermi level stops near its own conduction edge, which lies up to 0.8 eV below HSE06's.", "There is no Hubbard U, and no spin unless the metal is a magnet, so electrons that pass to the oxide's cations are poorly described."], "work_of_adhesion_J_per_m2": 1.1, "work_to_part_J_per_m2": 1.1, "work_to_part_before_sides_relax_J_per_m2": 1.5, "work_to_part_by_PET_MAD_J_per_m2": 0.85, "given_back_as_sides_relax_J_per_m2": {"film": 0.04, "ceramic": 0.36}, "contact_angle_degrees": 117, "metal_surface_energy_J_per_m2": 2.02, "ceramic_surface_energy_mean_of_both_faces_J_per_m2": 0.99, "first_layer_above_highest_ceramic_atom_angstrom": 1.61, "first_layer_to_nearest_ceramic_atom": {"Cu–O": {"least_angstrom": 1.92, "mean_angstrom": 2.33, "film_atoms": 8, "film_atoms_near_the_least": 5, "near_means_within_angstrom": 0.35}, "Cu–Nb": {"least_angstrom": 2.89, "mean_angstrom": 3.18, "film_atoms": 8, "film_atoms_near_the_least": 6, "near_means_within_angstrom": 0.35}}, "in_the_top_angstrom_of_a_cell_of_the_bare_face": "5 O and 2 Nb", "area_angstrom2": 50.4, "film_principal_strains": [0.0442, -0.0486], "angle_as_laid_between_film_shortest_in_plane_bond_and_face_shortest_repeat_degrees": 45.6, "k_mesh": [4, 4, 1], "electron_barrier_with_HSE06_edges_eV": 0.47, "ceramic_HSE06_gap_on_its_mesh_eV": 4.18, "barrier_range_over_the_middle_atoms_eV": 0.29, "barrier_definition": "The bulk's HSE06 conduction edge, lined up on the electrostatic potential at the slab's middle atoms, less the slab's r²SCAN+rVV10 Fermi level. The range is the span of those atoms' line-ups. That span is between single sites of a thin, relaxed slab, and isn't the mean's error. In 173 test designs the innermost atoms alone moved the mean by at most about 0.25 eV.", "bulk_HSE06_and_r2SCAN_edges_seconds_on_16_CPUs": 34, "crystals": ["Nb₂O₅ is indexed in C2/c, with a = 12.775 Å, b = 4.868 Å, c = 5.549 Å, β = 105.1°, as DFT relaxed it. It started from the Crystallography Open Database's entry 1528678, which PET-MAD relaxed first."], "structure_relaxed_by_PET_MAD": {"cell_angstrom": [[6.835, 0.0, 0.0], [-0.386, 7.371, 0.0], [0.0, 0.0, 27.495]], "elements": ["O", "O", "O", "O", "Nb", "Nb", "O", "O", "Nb", "Nb", "O", "O", "O", "O", "O", "O", "O", "O", "Nb", "Nb", "O", "O", "Nb", "Nb", "O", "O", "O", "O", "O", "O", "O", "O", "Nb", "Nb", "O", "O", "Nb", "Nb", "O", "O", "O", "O", "Cu", "Cu", "Cu", "Cu", "Cu", "Cu", "Cu", "Cu", "Cu", "Cu", "Cu", "Cu", "Cu", "Cu", "Cu", "Cu", "Cu", "Cu", "Cu", "Cu", "Cu", "Cu", "Cu", "Cu", "Cu", "Cu", "Cu", "Cu", "Cu", "Cu", "Cu", "Cu"], "positions_angstrom": [[2.577, 1.034, 5.5], [-0.003, 7.089, 5.932], [0.567, 2.934, 6.226], [4.447, 2.813, 6.386], [2.459, 2.632, 6.434], [2.106, 6.618, 6.453], [2.406, 4.895, 5.97], [5.759, 5.018, 7.196], [5.933, 3.211, 7.415], [5.808, 6.946, 7.417], [3.912, 7.046, 7.075], [1.11, 6.429, 7.998], [2.33, 2.026, 8.12], [6.578, 1.318, 8.31], [0.539, 3.811, 9.027], [4.784, 3.158, 9.089], [5.743, 6.174, 9.51], [2.858, 5.498, 9.834], [0.945, 5.501, 9.843], [1.108, 1.869, 9.9], [1.449, 0.139, 10.266], [4.326, 0.739, 10.394], [4.299, 6.372, 10.729], [4.461, 2.744, 10.783], [2.537, 2.723, 10.849], [6.456, 2.118, 11.154], [0.576, 5.061, 11.623], [4.847, 4.429, 11.704], [5.589, 6.931, 12.354], [2.976, 6.237, 12.384], [4.377, 1.854, 12.877], [1.432, 1.258, 13.206], [6.325, 1.253, 13.225], [6.27, 4.994, 13.22], [6.469, 3.245, 13.69], [2.669, 3.721, 14.243], [2.929, 1.87, 14.059], [2.84, 5.708, 14.066], [0.841, 5.704, 14.349], [4.743, 5.384, 14.451], [6.042, 0.808, 14.959], [2.948, 7.494, 14.846], [6.479, 3.431, 16.618], [4.762, 1.702, 16.554], [6.22, 7.235, 16.606], [4.696, 5.253, 16.494], [2.948, 3.475, 16.455], [8.272, 1.648, 16.72], [2.802, 7.137, 16.734], [7.946, 5.36, 16.523], [8.145, 3.519, 18.378], [6.493, 1.661, 18.418], [7.91, 7.155, 18.415], [6.306, 5.337, 18.365], [4.69, 3.503, 18.331], [3.139, 1.648, 18.414], [4.543, 7.149, 18.414], [2.924, 5.311, 18.33], [6.421, 3.491, 20.215], [4.809, 1.648, 20.215], [6.228, 7.176, 20.215], [4.616, 5.333, 20.215], [3.004, 3.491, 20.215], [8.226, 1.648, 20.215], [2.81, 7.176, 20.215], [8.034, 5.333, 20.215], [8.13, 3.491, 21.995], [6.518, 1.648, 21.995], [7.937, 7.176, 21.995], [6.325, 5.333, 21.995], [4.712, 3.491, 21.995], [3.1, 1.648, 21.995], [4.519, 7.176, 21.995], [2.907, 5.333, 21.995]]}, "structure_relaxed_by_DFT": {"cell_angstrom": [[6.835, 0.0, 0.0], [-0.386, 7.371, 0.0], [0.0, 0.0, 27.495]], "elements": ["O", "O", "O", "O", "Nb", "Nb", "O", "O", "Nb", "Nb", "O", "O", "O", "O", "O", "O", "O", "O", "Nb", "Nb", "O", "O", "Nb", "Nb", "O", "O", "O", "O", "O", "O", "O", "O", "Nb", "Nb", "O", "O", "Nb", "Nb", "O", "O", "O", "O", "Cu", "Cu", "Cu", "Cu", "Cu", "Cu", "Cu", "Cu", "Cu", "Cu", "Cu", "Cu", "Cu", "Cu", "Cu", "Cu", "Cu", "Cu", "Cu", "Cu", "Cu", "Cu", "Cu", "Cu", "Cu", "Cu", "Cu", "Cu", "Cu", "Cu", "Cu", "Cu"], "positions_angstrom": [[2.577, 1.034, 5.5], [-0.003, 7.089, 5.932], [0.567, 2.934, 6.226], [4.447, 2.813, 6.386], [2.459, 2.632, 6.434], [2.106, 6.618, 6.453], [2.406, 4.895, 5.97], [5.759, 5.018, 7.196], [5.933, 3.211, 7.415], [5.808, 6.946, 7.417], [3.912, 7.046, 7.075], [1.11, 6.429, 7.998], [2.33, 2.026, 8.12], [6.578, 1.318, 8.31], [0.539, 3.811, 9.027], [4.784, 3.158, 9.089], [5.743, 6.174, 9.51], [2.858, 5.498, 9.834], [0.945, 5.501, 9.843], [1.108, 1.869, 9.9], [1.449, 0.139, 10.266], [4.326, 0.739, 10.394], [4.295, 6.379, 10.755], [4.46, 2.75, 10.804], [2.534, 2.729, 10.835], [6.466, 2.129, 11.111], [0.578, 5.078, 11.599], [4.855, 4.426, 11.675], [5.589, 6.926, 12.329], [2.986, 6.257, 12.349], [4.4, 1.878, 12.821], [1.416, 1.244, 13.197], [6.323, 1.263, 13.228], [6.26, 5.016, 13.233], [6.478, 3.258, 13.671], [2.648, 3.748, 14.12], [2.922, 1.901, 14.03], [2.829, 5.714, 14.045], [0.829, 5.738, 14.32], [4.75, 5.393, 14.426], [6.022, 0.807, 14.937], [2.972, 7.503, 14.781], [6.458, 3.453, 16.592], [4.764, 1.707, 16.506], [6.237, 7.209, 16.557], [4.672, 5.253, 16.462], [2.955, 3.462, 16.457], [8.254, 1.663, 16.642], [2.775, 7.154, 16.658], [7.96, 5.34, 16.5], [8.132, 3.51, 18.333], [6.488, 1.655, 18.339], [7.905, 7.169, 18.352], [6.3, 5.343, 18.301], [4.691, 3.498, 18.289], [3.126, 1.64, 18.349], [4.53, 7.153, 18.329], [2.913, 5.316, 18.265], [6.414, 3.49, 20.129], [4.802, 1.647, 20.129], [6.221, 7.175, 20.129], [4.609, 5.332, 20.129], [2.997, 3.49, 20.129], [8.22, 1.647, 20.129], [2.804, 7.175, 20.129], [8.027, 5.332, 20.129], [8.123, 3.49, 21.909], [6.511, 1.647, 21.909], [7.93, 7.175, 21.909], [6.318, 5.332, 21.909], [4.706, 3.49, 21.909], [3.093, 1.647, 21.909], [4.513, 7.175, 21.909], [2.9, 5.332, 21.909]]}, "run_times": ["search of a film's placings with PET-MAD (74 atoms): 65 s on 16 vCPUs (AMD EPYC).", "r²SCAN+rVV10 relaxation of a slab, 5 runs (32 to 74 atoms): 40 to 218 s each on 16 vCPUs (AMD EPYC, Intel Xeon).", "r²SCAN+rVV10 levels of a slab (74 atoms): 69 s on 16 vCPUs (Intel Xeon)."]}